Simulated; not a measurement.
{"formula": "Ag2WO4", "space_group": "Pnnm", "property": "the electronic and static permittivities, Born charges and optical vibrations at Γ", "method": {"name": "the dielectric response, starting from the crystal as relaxed in r²SCANh", "program": "our DFT code", "run_in": "r²SCANh", "by_quantity": ["birefringence: r²SCANh, of the electrons alone, at long wavelengths; in size", "refractive index: r²SCANh, of the electrons alone, at long wavelengths"], "in_general": "Perturbation theory gives the electronic permittivity and, except in most magnets, the Born charges. Where it can't take the ground state's functional, another stands in. Harmonic vibrations give the ions' part. Against measurements, r²SCAN's electronic permittivity was typically 5% off (HSE06's 2%), at worst 31% high or 66% low, and the top frequency 3%. Across 120 crystals, r²SCAN's static permittivity was typically 4% off below 20, and 21% above. Our DFT code gives the electrons' response and force constants. A repeat uses VASP. Our own scripts take slopes where runs give only forces or Berry phases, impose symmetry and sum rules, find the modes, and apply Gonze and Lee's formulas.", "caveats": ["Our DFT code calculated the response to a field and the vibrations at Γ by perturbation theory in r²SCANh, for the relaxed crystal. The force constants come from a coarser k-mesh than usual, and are corrected by the change that r²SCAN shows between the two. The field's k-mesh was a little too coarse. So the response is corrected by two thirds of the change that r²SCAN shows from that mesh to a converged one, since HSE06's electronic permittivity changed by about that share in our tests.", "Those differ slightly, which adds to the error of any difference between the runs, and can by itself fail a check."]}, "caution": "Some of these results are doubtful; see the notes after them.", "values": {"electronic_permittivity": 4.75, "static_permittivity": null, "refractive_index": 2.179, "birefringence": 0.115, "lowest_optical_vibration_at_Γ_in_cm⁻¹": -35, "highest_vibration_at_Γ_without_the_longitudinal_shift_in_cm⁻¹": 915, "highest_vibration_at_Γ_with_the_longitudinal_shift_in_cm⁻¹": 921}, "structure": {"cell": {"a": 6.07, "b": 10.282, "c": 12.299}, "sites": [["Ag", "2a", 0, 0, 0], ["Ag", "2c", 0, 0.5, 0], ["Ag", "4e", 0, 0, 0.2952], ["Ag", "8h", 0.0074, 0.2448, 0.1602], ["W", "4f", 0, 0.5, 0.3574], ["W", "4g", 0.4927, 0.7318, 0], ["O", "4g", 0.2824, 0.3796, 0], ["O", "4g", 0.3404, 0.915, 0], ["O", "8h", 0.173, 0.6481, 0.3914], ["O", "8h", 0.1739, 0.1779, 0.3887], ["O", "8h", 0.1866, 0.4218, 0.2678]], "relaxed_in": "r²SCANh", "starting_structure": "a calculated one from the Materials Project"}, "notes_on_the_results": {"notes": ["Our DFT code calculated the response to a field and the vibrations at Γ by perturbation theory in r²SCANh, for the relaxed crystal. The force constants come from a coarser k-mesh than usual, and are corrected by the change that r²SCAN shows between the two. The field's k-mesh was a little too coarse. So the response is corrected by two thirds of the change that r²SCAN shows from that mesh to a converged one, since HSE06's electronic permittivity changed by about that share in our tests. Uncorrected, its mean is 4.72.", "Electronic permittivity ε∞, with the ions held: 5.05 along a, 4.64 along b and 4.55 along c, with a mean of 4.75. Well below the gap and above the vibrations, the mean gives a refractive index of 2.179, and the birefringence is 0.115.", "Born charges in e, as means over directions, with their range over an element's sites: Ag +1.32 to +1.45, W +5.83 to +5.91, O −2.40 to −2.01.", "The static permittivity is too unsure to count as a result. A vibration at Γ is imaginary, at 35i cm⁻¹, so in r²SCANh the crystal would distort, unless zero-point motion or heat holds it. The ions' response holds only at a minimum. Moving the atoms along the vibration at 35i cm⁻¹ would lower the space group to P2_1/c. As calculated, the static permittivity would be 13.2 along a, 34.9 along b and 24.7 along c, with a mean of 24.2.", "Optical vibrations at Γ, without the longitudinal shift, run from 35i to 915 cm⁻¹, and number 165. Other imaginary ones lie at 16i cm⁻¹. The lowest one's kinetic energy is 37% Ag, 34% O and 28% W, and the highest one's 96% O. With the field that a long polar wave brings, the highest frequency in any direction is 921 cm⁻¹.", "By site, the lowest vibration's kinetic energy is 28% Ag3, 16% O5, 16% W2, 13% W1 and 13% O4."], "on_the_method": {"caveats": ["The static permittivity is too unsure to count as a result. A vibration at Γ is imaginary, at 35i cm⁻¹, so in r²SCANh the crystal would distort, unless zero-point motion or heat holds it.", "Other imaginary ones lie at 16i cm⁻¹."]}}, "run_times": {"this_calculation": ["Our DFT code, r²SCANh DFPT Γ-point phonons with their ground state (56 atoms, 6 k-points): 5.5 h on 32 vCPUs (Intel Xeon).", "Our DFT code, r²SCAN DFPT Γ-point phonons with their ground state, 2 runs (56 atoms): 4.2 min (6 k-points) and 7.7 min (24 k-points) on 16 vCPUs (AMD EPYC).", "Our DFT code, r²SCANh single point (56 atoms, 8 k-points): 1.9 min on 16 vCPUs (Intel Xeon).", "Our DFT code, r²SCANh DFPT permittivity and Born charges with their ground state (56 atoms, 8 k-points): 20 min on 32 vCPUs (AMD EPYC).", "Our DFT code, r²SCAN DFPT permittivity and Born charges with their ground state (56 atoms, 8 k-points): 6.5 min on 16 vCPUs (AMD EPYC).", "Our DFT code, r²SCAN DFPT permittivity and Born charges with their ground state (56 atoms, 24 k-points, further k-points of its own for the field's response): 8.1 min on 16 vCPUs (Intel Xeon).", "Together these used 193 vCPU-hours."]}}